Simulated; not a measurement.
{"formula": "RbCuAuCl6", "space_group": "P1", "property": "refractive index and optical absorption", "method": {"name": "r²SCAN+rVV10 by independent particles, moved to HSE06's gap, without excitons, local fields, phonons or spin–orbit coupling", "program": "dft", "known_error": "We have no test on magnets, and in our tests on 54 other crystals with direct gaps over 1.2 eV, it missed the refractive index measured below the gap by 3% on average."}, "notes": ["In a magnet one shift for all transitions is crude, and those within an ion's own shell, which colour many such crystals, are missing. If p, d or f levels of Au form a band edge, spin–orbit coupling mixes them, which can brighten a weak or forbidden transition, though not one that parity forbids, and can shrink the spread between polarisations.", "The onsets share the error of HSE06's gap. In our tests on 44 magnetic insulators of 3d metals, HSE06 missed the measured gap, mostly an edge of absorption, by 0.7 eV on average, and was usually too wide.", "Coordinates of k are in the reciprocal axes of the conventional cell.", "The remaining notes are on the crystal's structure and ground state.", "r²SCAN binds monovalent Cu in halides too weakly against divalent Cu and the metal, by 0.3 to 0.5 eV for each Cu atom in our tests against measurement. So it makes the real CuCl, CuBr and CuI unstable, and halides with less Cu too stable.", "Without a U, the gap in r²SCAN+rVV10 of a compound with moments on an open d shell can be several times too narrow.", "r²SCAN+rVV10 can choose the wrong magnetic order, or give one to a crystal that really has none."], "caution": "The crystal's structure or ground state is in some doubt; see the notes after the results.", "structure": {"cell": {"a": 5.551, "b": 5.883, "c": 8.042, "alpha": 92.23, "beta": 92.94, "gamma": 110.27}, "sites": [["Rb", "1a", 0, 0, 0], ["Cu", "1a", 0.7628, 0.4633, 0.2688], ["Au", "1a", 0.4206, 0.5351, 0.5847], ["Cl", "1a", 0.0293, 0.3188, 0.674], ["Cl", "1a", 0.1696, 0.6114, 0.2118], ["Cl", "1a", 0.422, 0.2124, 0.4051], ["Cl", "1a", 0.4462, 0.8553, 0.7627], ["Cl", "1a", 0.6117, 0.3296, 0.0124], ["Cl", "1a", 0.8125, 0.7527, 0.4813]], "relaxed_in": "r²SCAN+rVV10", "starting_structure": "a calculated one from the Alexandria database"}, "values": {"refractive_index_at_long_wavelengths": 1.95, "electronic_permittivity": 3.78, "refractive_index_at_589_nm": 2.08, "refractive_index_at_589_nm_by_polarisation": {"at 47° from b": 1.69, "at 42° from a": 2.17, "at 42° from c": 2.34}, "birefringence_at_long_wavelengths": 0.461, "birefringence_at_589_nm": 0.646, "abbe_number": null, "onset_of_direct_absorption_at_1_per_μm_eV": 2.66, "onset_above_band_gap_eV": 0.03, "onset_of_direct_absorption_at_10_per_μm_eV": 2.83, "direct_absorption_at_589_nm_per_μm": 0, "efficiency_of_an_ideal_solar_cell_0.5_μm_thick_by_direct_absorption_percent": 9.2}, "ground_state": {"method": "r²SCAN+rVV10", "program": "dft", "energy_above_hull_meV_per_atom": 82, "magnetic_order": "ferromagnetic", "kind_of_order_is_decided_in_this_method": false}, "notes_on_the_results": {"notes": ["Every transition is moved up by 1.28 eV, which makes the least direct gap 2.66 eV, as in HSE06. The band gap in HSE06 is 2.63 eV, and without a phonon or the flip of a spin nothing is absorbed between the two.", "The transition across r²SCAN+rVV10's least direct gap, at a point near k = (0.02, 0.29, −0.35), is weak: its Kane energy 2|p|²/m is 0.04 eV, as a mean over polarisations. No transition at that point up to 3.0 eV higher has a mean Kane energy of 1 eV.", "Some polarisation reaches 1 per μm at 2.66 eV, and at 2.82 eV all of them do, a spread of 0.16 eV. The first polarisation lies at 45° from c and the last at 38° from a, 82° apart.", "Up to 10 eV, the mean ε₂, smoothed by 0.1 eV, has 5 peaks, of which the lowest in energy and the most prominent are 2.8 at 3.4 eV, 2.3 at 4.8 eV, 2.7 at 5.4 eV and 2.9 at 6.4 eV.", "The mean index rises by 0.2027 from 656 to 486 nm, for an Abbe number of 5.4, which doesn't count, since the crystal absorbs at or near those wavelengths.", "Sunlight (AM1.5G) offers 4.7 mA/cm² above the band gap of 2.63 eV, of which a film 500 nm thick on a mirror, with no reflection at its front, absorbs 4.3. With only the radiative loss of a perfect absorber with that gap, a film's efficiency would be 9.2%.", "The remaining notes are on the crystal's structure and ground state.", "The crystal's relaxation moved far from the starting structure.", "The magnetic order is undecided, since the lowest states are too close to rank with confidence."]}, "run_times": {"this_property": ["HSE06 single point with band energies (9 atoms, 40 k-points, bands at 9 k-points, spin-polarised): 72 s on 16 vCPUs (Intel Xeon).", "r²SCAN+rVV10 single point with independent-particle optics (9 atoms, 168 k-points, 84-point k-mesh for the optics, 90 bands, k·p interpolation between the k-points, spin-polarised): 96 s on 16 vCPUs (Intel Xeon).", "r²SCAN+rVV10 single point with independent-particle optics (9 atoms, 168 k-points, 1 k-point for the optics, 15 empty bands, spin-polarised): 2.0 min on 16 vCPUs (Intel Xeon).", "Together these used 78 vCPU-minutes."]}}